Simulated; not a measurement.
{"formula": "LiMn3Al2O6(OH)6", "space_group": "C2/m", "property": "Bader charges", "method": {"name": "r²SCAN+U+rVV10 (U = 1.7 eV on Mn), with Bader's analysis of the density", "program": "our DFT code", "known_error": "In our tests on over 100 crystals, our DFT code's and VASP's mean charges of an element differed by 0.01 e in the median, and by about 0.3 e at most, in perchlorates, where our DFT code's match a calculation with all the electrons."}, "notes": ["Sites are numbered by element in the order of the structure's list, and are given only where an element's atoms differ by 0.05 e or more.", "A Bader charge is not an oxidation state: in a salt it's usually smaller, and in an alloy it also counts how the atoms share the space.", "Our own script averages the atoms' charges, and gives any maximum of the density on a bond between two like atoms of a non-metal or metalloid to those atoms.", "The remaining notes are on the crystal's structure and ground state.", "In our tests on oxides, the gap in r²SCAN with a U missed measured ones by 0.5 eV on average, and was about as often too wide as too narrow.", "r²SCAN+U+rVV10 can choose the wrong magnetic order, or give one to a crystal that really has none."], "values": {"mean_charges_e": {"Li": 0.9, "Mn": 1.94, "Al": 2.6, "O": -1.31, "H": 0.63}, "charges_of_unlike_sites_e": {"Mn1": 1.83, "Mn2": 1.99, "O1": -1.1, "O2": -1.52, "O3": -1.1, "O4": -1.51}, "mean_basin_volumes_Å3": {"Li": 2.8, "Mn": 7.2, "Al": 3.1, "O": 13.8, "H": 1.8}}, "structure": {"cell": {"a": 5.1, "b": 8.65, "c": 9.555, "beta": 100.19}, "sites": [["Li", "2a", 0, 0, 0], ["Mn", "2d", 0, 0.5, 0.5], ["Mn", "4h", 0, 0.1649, 0.5], ["Al", "4g", 0, 0.3329, 0], ["O", "4i", 0.1682, 0, 0.6093], ["O", "4i", 0.3275, 0, 0.8964], ["O", "8j", 0.2051, 0.331, 0.6002], ["O", "8j", 0.2156, 0.1803, 0.1042], ["H", "4i", 0.2686, 0, 0.7936], ["H", "8j", 0.2419, 0.1748, 0.2074]], "relaxed_in": "r²SCAN+U+rVV10 (U = 1.7 eV on Mn)", "starting_structure": "a calculated one from the Materials Project"}, "ground_state": {"method": "r²SCAN+U+rVV10", "program": "our DFT code", "energy_above_hull_meV_per_atom": 0, "magnetic_order": "antiferromagnetic"}, "run_times": {"this_property": ["Our DFT code, r²SCAN+U+rVV10 single point with Bader charges (48 atoms, 120 k-points, spin-polarised): 56 s on 16 vCPUs (AMD EPYC)."]}}